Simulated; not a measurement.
{"formula": "LaBiO4", "space_group": "C2/c", "property": "point defect", "of": {"defect": "O vacancy", "site": ["O", "8f", 0.159, 0.2882, 0.6624]}, "method": {"name": "r²SCAN supercell at one k-point, searched from several starting structures in PBEsol, corrected for its size, and set against HSE06's band edges", "program": "VASP 6.6.1, with our DFT code for the band edges and the permittivity, and pydefect 0.10.1 for the correction", "known_error": "Seven anion vacancies' levels were 0.6 eV from measured ones on average; formation energies were 0.5 eV off for Schottky and Frenkel pairs, nearly all in halides, and a like calculation of neutral oxygen vacancies was 0.8 eV off."}, "notes": ["The remaining notes are on the crystal's structure and ground state.", "The gap in r²SCAN is typically 20 to 30% too narrow, by our tests."], "caution": "Some of these results are doubtful; see the notes after them.", "values": {"host_band_gap_eV": 2.45, "stable_charges": [2, 1, 0], "further_charges_may_be_stable": true, "transition_levels": [{"charges": "+2/+1", "above_valence_band_eV": 1.28, "below_conduction_band_eV": 1.17}, {"charges": "+1/0", "above_valence_band_eV": 1.38, "below_conduction_band_eV": 1.07}], "formation_energy_with_fermi_level_at_valence_band_top_eV": {"+2": -1.75, "+1": -0.47, "0": 0.92}, "formation_energy_with_fermi_level_in_mid_gap_eV": 0.71, "growth_for_these_energies": {"chemical_potentials_from_elements_at_0_K_eV": {"O": 0.0}}, "unpaired_electrons": {"+2": 0, "+1": 1, "0": 0}, "capture_of_a_carrier": {"charge_before": 1, "captures": "hole", "zero_phonon_line_eV": 1.28, "relaxation_energy_eV": 0.81, "mean_phonon_energy_meV": 37, "huang_rhys_factor": 21.9, "classical_barrier_to_nonradiative_capture_eV": 0.07, "emission_peak_if_radiative_eV": null, "emission_width_at_300_K_eV": null}}, "structure": {"cell": {"a": 7.433, "b": 11.575, "c": 5.333, "beta": 128.98}, "sites": [["La", "4e", 0, 0.139, 0.25], ["Bi", "4e", 0, 0.5952, 0.25], ["O", "8f", 0.159, 0.2882, 0.6624], ["O", "8f", 0.2306, 0.4706, 0.2215]], "relaxed_in": "r²SCAN", "starting_structure": "a calculated one from the Open Quantum Materials Database"}, "ground_state": {"method": "r²SCAN", "program": "our DFT code", "energy_above_hull_meV_per_atom": 18, "magnetic_order": "none"}, "notes_on_the_results": {"notes": ["Charges from +2 to 0 were calculated, in a supercell of 60 atoms whose images lie 10.5 Å apart. There, at one mean-value k-point, away from Γ, VASP relaxed seven defect structures with PBEsol, and then, with r²SCAN, the best at each charge that the defect held. A relaxation stops, often at its first step in the second functional, once it is predicted to gain under 4 meV more in the first or 8 meV in the second, and that gain is counted. One that runs out of steps may have up to 50 meV left. The size correction (after Kumagai and Oba) uses a static permittivity of 14 to 22 by axis. Of two sites it is on the one that is lowest at a charge of +2, by 0.09 eV in PBEsol. Its other charges were started only there, and on another site its levels may differ.", "Aligned by the mean electrostatic potential, HSE06's valence-band top lies 0.79 eV below r²SCAN's, and its conduction-band bottom 0.27 eV above r²SCAN's, whose gap is 1.40 eV with the supercell's settings. These values leave out spin–orbit coupling, which widens the ground state's gap by 0.03 eV. Unless it is said below, a deep level stays put while those edges move, so its depth changes by that edge's shift.", "At a charge of +2, its nearest Bi (at first 2.03 Å away) moves about 0.3 Å outwards, and its 2 nearest La (at first 2.43 Å away) move about 0.15 Å outwards. At a charge of +1, with one unpaired electron and 79% of the atoms' spin on three O and one Bi, its nearest Bi (at first 2.03 Å away) moves about 0.1 Å outwards, and its 2 nearest La (at first 2.43 Å away) move about 0.15 Å outwards. At a charge of 0, its nearest Bi (at first 2.03 Å away) moves about 0.05 Å inwards, and its 2 nearest La (at first 2.43 Å away) move about 0.15 Å outwards.", "By these energies the crystal can't form from O₂ at 1000 K and 1 bar (−1.10 eV for O), so the growth that needs the least of that gas is taken, whether or not it is the best.", "At a charge of +1 the defect can capture a hole from the valence-band top, which frees 1.28 eV. The atoms then move, by 3.9 amu^½ Å in mass-weighted distance, and give 0.81 eV to phonons, so the emission peaks at 0.47 eV. Of that relaxation, 0.24 eV is the correction for the cell's size, mostly for the ions' polarisation beyond it. The motion and its forces are only those within the cell. By the forces that set off that motion, the phonons' mean energy is 37 meV, and so the Huang–Rhys factor is 22. That makes the band 0.41 eV wide at half its height in the cold, and 0.52 eV at 300 K. The two states' parabolas cross 0.07 eV up, which is the classical barrier to capture without light. Any error in HSE06's gap passes into these energies. Stiff modes rule the phonons' mean energy, so the Huang–Rhys factor is a lower bound. By these energies so much of what the capture frees goes to phonons that it would hardly give light, so its peak and width are only for information. The hole is taken from its band's edge, though by this method it first traps itself in this crystal, by 0.57 eV, which would lower the zero-phonon line by as much. In our tests in GaN, this method's emission peaks were 0.15 to 0.9 eV too low.", "No run was made at a negative charge, since the search stops where PBEsol shows no level of the defect's own for more electrons, so such a state isn't ruled out.", "With the Fermi level less than 0.87 eV above the valence-band top its energy is below zero, so it would form until it had pushed the Fermi level back.", "The charge +1 is stable by only 0.05 eV, which is within this method's error, so it may not be stable at all. In such a compound of Bi, HSE06's gap may be too wide as well as too narrow, and the levels' depths err with it. The edges' error also passes into the formation energies of charged states, and of those with a shallow or localised carrier.", "The remaining notes are on the crystal's structure and ground state.", "The crystal lies 18 meV per atom above another structure of this formula, one from our own calculations in space group P2_1/c."]}, "run_times": {"this_property": ["Our DFT code, r²SCAN single point (12 atoms, 48 k-points): 10 s on 4 vCPUs (AMD EPYC).", "Our DFT code, HSE06 single point with band energies (12 atoms, 90 k-points, bands at 1 k-point): 98 s on 16 vCPUs (AMD EPYC).", "Our DFT code, r²SCAN single point with band energies (12 atoms, 128 k-points, bands at 4 k-points): 13 s on 4 vCPUs (AMD EPYC).", "Our DFT code, r²SCAN DFPT Γ-point phonons, permittivity and Born charges with their ground state (12 atoms, 90 k-points, further k-points of its own for the field's response): 91 s on 16 vCPUs (AMD EPYC).", "pydefect, finite-size charge corrections, 9 runs: 2 s each on 4 vCPUs, summing to 18 s.", "Its runs, timed or not, include those on the perfect crystal, and any on an element, but not those behind its hull of competing phases."]}}